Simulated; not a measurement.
{"material": "amorphous SiO₂/largely crystalline HfO₂ with an oxide layer of 75% Li and 25% Na", "family": "dipole layers between amorphous silica and largely crystalline hafnia", "design": {"dopant": "Li", "codopant": "Na", "share": 25}, "added_cations_1e14_per_cm2": {"Li": 5.44, "Na": 1.81}, "method": "Learned potentials made this structure. NEP89 quenched the two films, and PET-MAD relaxed them, and then, with every mass set to 25 u, melted the middle of the stack at 5000 K, held it at 3200 K for 4.5 ps, cooled it to 1400 K in 9 ps and then to 100 K, and relaxed it. r²SCAN at 500 eV (PAW, Γ point, dipole correction) then relaxed it for up to 12 steps, towards 0.12 eV/Å. Atoms tagged 0 stayed where the potentials put them, and those tagged 2 moved as one body. The undoped stacks' and crystalline oxides' values were calculated beforehand in the DFT code, with the same PAW files. A threshold shift is the vacuum step of a blank, which is the same stack with a layer of HfO₂, less this stack's.", "check_against_measurements": "This method missed its check: for six elements, differences between mean shifts were 0.32 V off, where 0.25 was allowed and predicting no change gives 0.44. That supports a large change's direction, and not its size. The other quantities are unchecked. No measured shift was compared for Li. No measured shift was compared for Na.", "limits": "There is no silicon channel, gate metal or fixed charge, and the layer was put at the interface by hand. The potentials have no explicit long-range electrostatics. PET-MAD's energies favour large dipoles more than r²SCAN's do, so it probably exaggerates differences between layers. The slab's free faces can set its gap. The melt's height is fixed by an assumed volume for each oxide, which the added thickness mostly repeats.", "note": "This is one small glass. Its step scatters from glass to glass by 0.6 to 1.2 V, depending on the layer, so only the mean of many is a prediction. A state's shares are as the DFT code divides it among the atoms, and another division would give other shares.", "zero_of_the_shifts": "The blank only adds HfO₂ to HfO₂, which should shift nothing, yet its vacuum step lies 0.26 ± 0.05 V from that of the stack with no layer, for an unknown cause. So the zero of these shifts is unsure by about that much, and those from the blank were mostly more negative than the measured ones.", "threshold_shift_of_all_cells_V": {"mean": -1.028, "standard_error": 0.078, "cells": 127, "mean_from_the_stack_with_no_layer": -0.762}, "r2SCAN": {"vacuum_step_hafnia_less_silica_eV": 1.293, "slab_gap_eV": 2.957, "highest_filled_state_shares": {"O": 0.95, "Si": 0.0, "Hf": 0.05, "Li": 0.0, "Na": 0.0}, "lowest_empty_state_shares": {"O": 0.69, "Si": 0.26, "Hf": 0.0, "Li": 0.04, "Na": 0.01}, "threshold_shift_V": -2.938, "largest_force_left_eV_per_angstrom": 0.114, "dopants": {"Li": {"effective_coordination_number": 3.23, "oxygen_bond_angstrom": 2.007, "share_of_its_oxygens_on_Si": 0.69, "share_of_its_oxygens_on_Hf": 0.38}, "Na": {"effective_coordination_number": 3.47, "oxygen_bond_angstrom": 2.336, "share_of_its_oxygens_on_Si": 0.25, "share_of_its_oxygens_on_Hf": 0.88}}, "Si_O_Si_bridges": 44, "oxygens_on_one_Si": 8, "O_O_bonds": 0}, "structure_from_the_learned_potentials": {"cell_angstrom": [10.5, 10.5, 28.0], "elements": "O O O O O O Si Si Si O O O Si O Si Si Si Si O O O O O Si O O O Si O O Si O O O Si O O O Si O O Si O O O O O Si Si O Si O O O O O Si O O Si O Si O Si Si Si O O Si O O O O Hf Hf O Hf Hf O O Hf O O O Hf O O O O O O O Hf O Hf O O O O O Hf Hf O O O Hf Hf Hf O Hf O Hf O O O Hf O Hf O O O O O Hf O O O O O Hf O O Hf O Hf O O O Hf O O Hf Hf O O Li Li Li Li O Li O Na Li O Na", "tags": "110011000000110100011000011101011011011011000001000010111000010101010111122221121222212121222121212221222112111121121212212111122212111111112212111111111111", "positions_angstrom": [[0.643, 5.984, 12.211], [3.11, 5.654, 11.14], [2.245, 6.961, 6.168], [9.739, 0.756, 5.382], [2.602, 7.276, 13.405], [6.54, 10.097, 10.558], [4.377, 3.445, 6.95], [8.325, 4.834, 6.73], [2.793, 5.748, 7.097], [3.972, 4.904, 6.318], [1.731, 2.239, 9.02], [9.006, 8.667, 5.71], [6.03, 2.169, 13.104], [3.58, 10.448, 12.777], [6.05, 4.673, 8.958], [7.603, 0.404, 11.515], [5.438, 9.182, 6.786], [8.047, 7.608, 6.507], [8.058, 1.578, 7.153], [2.452, 2.083, 11.53], [4.124, 8.004, 10.595], [2.16, 9.079, 7.919], [0.265, 2.458, 6.958], [9.608, 6.411, 8.741], [4.755, 3.789, 8.51], [7.075, 4.081, 10.06], [2.472, 4.514, 13.376], [0.015, 10.226, 11.41], [3.973, 8.956, 6.111], [9.094, 4.156, 11.921], [6.451, 1.424, 7.03], [7.967, 1.854, 10.888], [5.507, 2.525, 14.543], [10.213, 9.863, 7.589], [10.281, 5.031, 11.267], [0.747, 3.918, 10.61], [1.187, 9.284, 5.512], [5.463, 6.008, 9.697], [5.875, 3.561, 15.749], [9.506, 5.06, 7.843], [9.466, 6.018, 10.272], [2.249, 5.941, 12.612], [5.422, 9.258, 8.429], [1.712, 4.614, 7.569], [3.032, 2.526, 6.836], [6.487, 8.022, 6.38], [5.645, 2.652, 6.318], [3.89, 6.577, 9.974], [9.346, 2.083, 6.292], [3.34, 6.514, 8.409], [2.411, 8.58, 6.383], [6.914, 4.845, 7.577], [4.828, 2.196, 12.006], [8.411, 7.38, 8.116], [0.526, 9.406, 10.082], [0.81, 9.892, 12.732], [1.198, 2.37, 10.521], [0.404, 7.352, 8.512], [8.251, 6.157, 5.793], [1.647, 2.975, 7.591], [6.047, 0.08, 6.227], [3.722, 1.027, 11.645], [5.942, 1.275, 8.563], [7.791, 3.404, 11.325], [10.173, 9.781, 5.968], [5.426, 0.04, 9.444], [8.738, 3.546, 5.809], [4.052, 0.445, 10.164], [0.667, 8.96, 8.533], [6.916, 3.449, 12.68], [0.09, 1.305, 10.94], [6.831, 0.756, 12.922], [0.038, 2.286, 14.536], [2.085, 4.343, 21.086], [9.082, 4.337, 21.092], [0.333, 0.202, 20.794], [0.338, 6.926, 22.187], [6.855, 10.334, 17.407], [5.396, 9.435, 18.774], [7.336, 5.452, 20.807], [10.004, 0.758, 15.8], [7.336, 0.203, 20.801], [5.587, 5.783, 22.618], [0.317, 2.923, 20.603], [3.834, 1.674, 22.187], [7.326, 1.464, 18.333], [2.083, 0.534, 22.604], [4.558, 7.927, 16.167], [5.582, 2.971, 22.571], [2.036, 9.364, 19.014], [2.093, 8.226, 22.55], [3.852, 8.176, 20.599], [0.329, 1.675, 22.186], [7.176, 8.166, 17.157], [3.843, 6.929, 22.186], [2.702, 4.782, 16.454], [9.088, 8.224, 22.564], [4.403, 6.29, 18.118], [2.089, 5.787, 22.61], [2.076, 2.973, 22.553], [5.588, 9.588, 21.082], [0.469, 8.965, 17.841], [9.084, 0.528, 22.612], [3.837, 0.203, 20.792], [5.593, 8.225, 22.562], [7.4, 3.404, 18.418], [3.591, 1.258, 16.69], [5.588, 4.338, 21.095], [0.449, 5.467, 15.279], [3.721, 4.267, 18.234], [4.768, 3.107, 16.851], [5.847, 6.559, 16.773], [5.579, 0.528, 22.61], [9.262, 3.872, 18.959], [1.906, 7.409, 17.262], [7.332, 1.675, 22.194], [2.627, 2.292, 18.158], [9.084, 9.588, 21.085], [5.699, 5.131, 15.371], [9.091, 5.781, 22.616], [3.842, 2.924, 20.606], [9.973, 7.017, 17.923], [3.84, 5.45, 20.802], [0.622, 2.619, 18.549], [2.971, 9.931, 16.819], [5.592, 4.081, 19.044], [2.623, 1.906, 15.107], [9.075, 2.972, 22.57], [7.33, 2.921, 20.609], [2.086, 9.592, 21.079], [0.12, 0.851, 17.707], [0.334, 5.449, 20.801], [3.684, 8.478, 18.078], [1.796, 4.573, 18.928], [1.523, 3.652, 15.044], [7.366, 3.386, 16.323], [0.288, 9.433, 15.837], [8.187, 0.247, 15.912], [0.871, 5.66, 17.212], [7.346, 5.729, 17.948], [0.332, 8.174, 20.601], [7.34, 6.928, 22.193], [8.168, 7.411, 18.683], [7.342, 8.173, 20.604], [0.352, 3.546, 16.856], [5.964, 7.996, 9.987], [1.929, 0.718, 13.646], [3.51, 3.736, 11.997], [0.916, 8.537, 14.099], [5.387, 0.445, 16.308], [3.127, 8.681, 12.087], [8.897, 9.977, 11.642], [8.965, 4.165, 14.9], [3.023, 6.868, 15.469], [9.098, 9.287, 18.822], [4.655, 9.548, 14.65]]}, "structure_after_r2SCAN": {"cell_angstrom": [10.5, 10.5, 28.0], "elements": "O O O O O O Si Si Si O O O Si O Si Si Si Si O O O O O Si O O O Si O O Si O O O Si O O O Si O O Si O O O O O Si Si O Si O O O O O Si O O Si O Si O Si Si Si O O Si O O O O Hf Hf O Hf Hf O O Hf O O O Hf O O O O O O O Hf O Hf O O O O O Hf Hf O O O Hf Hf Hf O Hf O Hf O O O Hf O Hf O O O O O Hf O O O O O Hf O O Hf O Hf O O O Hf O O Hf Hf O O Li Li Li Li O Li O Na Li O Na", "tags": "110011000000110100011000011101011011011011000001000010111000010101010111122221121222212121222121212221222112111121121212212111122212111111112212111111111111", "positions_angstrom": [[0.657, 5.979, 12.154], [3.122, 5.623, 11.094], [2.245, 6.961, 6.168], [9.739, 0.756, 5.382], [2.625, 7.218, 13.354], [6.526, 10.088, 10.538], [4.377, 3.445, 6.95], [8.325, 4.834, 6.73], [2.793, 5.748, 7.097], [3.972, 4.904, 6.318], [1.731, 2.239, 9.02], [9.006, 8.667, 5.71], [6.024, 2.096, 13.048], [3.568, 10.413, 12.711], [6.05, 4.673, 8.958], [7.62, 0.386, 11.477], [5.438, 9.182, 6.786], [8.047, 7.608, 6.507], [8.058, 1.578, 7.153], [2.478, 2.094, 11.496], [4.127, 8.001, 10.588], [2.16, 9.079, 7.919], [0.265, 2.458, 6.958], [9.608, 6.411, 8.741], [4.755, 3.789, 8.51], [7.064, 4.06, 10.048], [2.465, 4.438, 13.285], [0.026, 10.2, 11.4], [3.973, 8.956, 6.111], [9.078, 4.149, 11.89], [6.451, 1.424, 7.03], [7.986, 1.832, 10.834], [5.395, 2.438, 14.433], [10.213, 9.863, 7.589], [10.268, 5.022, 11.253], [0.71, 3.901, 10.571], [1.187, 9.284, 5.512], [5.475, 6.017, 9.673], [5.828, 3.44, 15.655], [9.506, 5.06, 7.843], [9.452, 6.023, 10.263], [2.254, 5.882, 12.583], [5.422, 9.258, 8.429], [1.712, 4.614, 7.569], [3.032, 2.526, 6.836], [6.487, 8.022, 6.38], [5.645, 2.652, 6.318], [3.896, 6.57, 9.972], [9.346, 2.083, 6.292], [3.34, 6.514, 8.409], [2.411, 8.58, 6.383], [6.914, 4.845, 7.577], [4.887, 2.118, 11.875], [8.411, 7.38, 8.116], [0.547, 9.403, 10.063], [0.822, 9.803, 12.693], [1.202, 2.366, 10.527], [0.404, 7.352, 8.512], [8.251, 6.157, 5.793], [1.647, 2.975, 7.591], [6.047, 0.08, 6.227], [3.713, 1.001, 11.596], [5.942, 1.275, 8.563], [7.789, 3.372, 11.309], [10.173, 9.781, 5.968], [5.406, 0.038, 9.437], [8.738, 3.546, 5.809], [4.004, 0.416, 10.1], [0.667, 8.96, 8.533], [6.916, 3.384, 12.656], [0.114, 1.28, 10.94], [6.87, 0.709, 12.888], [0.022, 2.131, 14.382], [2.074, 4.198, 20.946], [9.072, 4.191, 20.952], [0.323, 0.056, 20.655], [0.328, 6.781, 22.048], [6.841, 10.2, 17.264], [5.374, 9.312, 18.62], [7.326, 5.307, 20.668], [9.978, 0.628, 15.688], [7.326, 0.058, 20.662], [5.577, 5.637, 22.479], [0.307, 2.778, 20.464], [3.824, 1.528, 22.048], [7.357, 1.317, 18.182], [2.073, 0.388, 22.465], [4.562, 7.784, 16.053], [5.571, 2.826, 22.432], [2.027, 9.213, 18.873], [2.083, 8.081, 22.411], [3.842, 8.03, 20.459], [0.319, 1.529, 22.047], [7.172, 8.027, 17.038], [3.832, 6.783, 22.047], [2.666, 4.628, 16.338], [9.078, 8.078, 22.425], [4.376, 6.147, 17.994], [2.078, 5.641, 22.471], [2.066, 2.828, 22.414], [5.578, 9.443, 20.943], [0.459, 8.832, 17.709], [9.074, 0.383, 22.472], [3.827, 0.058, 20.653], [5.582, 8.079, 22.422], [7.39, 3.255, 18.303], [3.577, 1.108, 16.588], [5.577, 4.192, 20.955], [0.409, 5.326, 15.159], [3.694, 4.118, 18.135], [4.728, 2.98, 16.745], [5.838, 6.42, 16.674], [5.569, 0.383, 22.47], [9.266, 3.724, 18.798], [1.886, 7.269, 17.099], [7.322, 1.529, 22.054], [2.6, 2.139, 18.044], [9.073, 9.442, 20.945], [5.675, 5.007, 15.26], [9.081, 5.636, 22.476], [3.832, 2.779, 20.466], [9.958, 6.89, 17.765], [3.83, 5.305, 20.663], [0.598, 2.466, 18.43], [2.96, 9.783, 16.672], [5.581, 3.947, 18.9], [2.603, 1.776, 15.015], [9.065, 2.826, 22.43], [7.32, 2.776, 20.469], [2.076, 9.447, 20.939], [0.103, 0.697, 17.584], [0.324, 5.304, 20.662], [3.673, 8.327, 17.963], [1.758, 4.423, 18.79], [1.492, 3.514, 14.954], [7.323, 3.222, 16.191], [0.268, 9.317, 15.692], [8.175, 0.075, 15.745], [0.839, 5.524, 17.102], [7.35, 5.589, 17.817], [0.322, 8.028, 20.462], [7.33, 6.783, 22.054], [8.162, 7.271, 18.559], [7.332, 8.027, 20.464], [0.33, 3.375, 16.71], [5.97, 8.008, 10.104], [1.907, 0.615, 13.66], [3.584, 3.706, 11.989], [0.894, 8.426, 14.096], [5.392, 0.346, 16.169], [3.053, 8.654, 12.076], [8.903, 9.941, 11.557], [8.962, 4.035, 14.906], [3.021, 6.719, 15.436], [9.084, 9.143, 18.68], [4.574, 9.417, 14.603]]}, "run_times": ["melt and quench of 2 cells with the learned potential PET-MAD, 64 runs (156 atoms): 2,222 to 4,991 s each on 4 vCPUs (AMD EPYC, Intel Xeon).", "r²SCAN relaxation, 127 runs (156 atoms): 95 to 758 s each on 16 vCPUs (AMD EPYC, Intel Xeon).", "HSE06 single point, 4 runs (156 atoms): 324 to 595 s each on 16 vCPUs (AMD EPYC, Intel Xeon)."]}